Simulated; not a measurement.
{"formula": "Fe2Si", "space_group": "P-62m", "property": "plasma frequency and Fermi velocity", "method": {"name": "r²SCAN", "program": "The DFT code and BoltzTraP2 26.3.1", "known_error": "In our tests on 28 metals, its plasma frequencies missed the measured ones by 13% in the median and were mostly too high, most of all in the magnets Fe and FeSn, at 1.7 and 2.6 times the measured."}, "notes": ["BoltzTraP2 interpolated the bands from 192 irreducible k-points. The sums over the Fermi surface are at 300 K, without spin–orbit coupling. The plasma frequency is Drude's, unscreened. All electrons are taken to have one mean free path λ, which isn't calculated. Correlations that make electrons heavier are left out.", "These are the figures of the magnetic order that is given, and can change much with that order.", "The remaining notes are on the crystal's structure and ground state.", "r²SCAN puts the magnetic metals Cr, Fe and Co too low in energy beside many of their compounds, so one that has been made can seem unstable, most of all where that element is among its competing phases.", "r²SCAN can give a metal moments that are too large, or that the real one lacks, and can choose the wrong order."], "structure": {"cell": {"a": 6.334, "c": 2.987}, "sites": [["Fe", "3f", 0.3918, 0, 0], ["Fe", "3g", 0.732, 0, 0.5], ["Si", "1a", 0, 0, 0], ["Si", "2d", "1/3", "2/3", 0.5]], "relaxed_in": "r²SCAN", "starting_structure": "a calculated one from the Open Quantum Materials Database"}, "values": {"plasma_frequency_eV": 3.01, "rms_fermi_velocity_1e5_m_per_s": 2.97, "resistivity_times_mean_free_path_1e-16_ohm_m2": 24.0, "lowest_plasma_frequency_eV": 2.9, "highest_plasma_frequency_eV": 3.21, "resistivity_times_mean_free_path_along_best_axis_1e-16_ohm_m2": 17.2, "resistivity_times_mean_free_path_along_worst_axis_1e-16_ohm_m2": 29.8, "spin_polarisation_of_current_percent": 59}, "ground_state": {"method": "r²SCAN", "program": "dft", "energy_above_hull_meV_per_atom": 14, "magnetic_order": "ferromagnetic"}, "notes_on_the_results": {"notes": ["The plasma frequency is 2.90 eV in the ab plane and 3.21 along c, with a root mean square of 3.01.", "The resistivity times λ is 29.8 × 10⁻¹⁶ Ω m² in the ab plane and 17.2 along c, with a harmonic mean of 24.0.", "The mean plasma frequency is 2.68 eV for the majority spin and 1.36 eV for the minority spin, which add in squares. In these sums the two spins have 0.06 and 0.39 states per eV and atom, with root-mean-square velocities of 7.19 and 1.45 × 10⁵ m/s. With one relaxation time, the current's spin polarisation is 59%, in favour of the majority spin."]}, "run_times": {"this_property": ["r²SCAN single point with band energies, 3 runs (9 atoms, 1,088 k-points, spin-polarised): from 23 s (bands at 90 k-points) to 33 s (bands at 320 k-points) on 16 vCPUs (AMD EPYC), summing to 80 s.", "BoltzTraP2, band interpolation and Boltzmann transport, 2 runs (9 atoms, 11 bands): 19 s (90 irreducible k-points) and 20 s (192 irreducible k-points) on 4 vCPUs (AMD EPYC).", "Together these used 24 vCPU-minutes."]}}